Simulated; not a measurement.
{"formula": "MoRh", "space_group": "P4/mmm", "property": "orbital make-up of the electronic states", "method": {"name": "r²SCAN, with Löwdin's projections of the states", "program": "our DFT code", "known_error": "In our tests on 61 crystals, our DFT code and VASP agreed within 0.05 eV on a centre and 1 point on a share nine times in ten, but another choice of orbitals often changes a share by 10 to 60% of itself, and typically moves a centre by 0.1 eV, or by 0.3 for an early metal's d and 0.7 for a metal's p."}, "notes": ["Our DFT code projects the states on free atoms' orbitals, made orthogonal by Löwdin's method, and our own script averages over energy, so counts and shares are approximate.", "A shell's centre is the mean energy of the middle 80% of its filled states, over all its element's atoms, and its marks are the means around their 10% and 90% points. Its count includes its share of the bonds, so a formally empty shell has one too.", "Energies are from the Fermi level, and states are counted down to −12 eV, or −17 for Mo 4d. A shell may have gaps between its marks, so its centre is a mean and needn't be a level. Weight in a distant band can pull a mark far out, and the centre too.", "Densities of states are of both spins, and are converged to about 5%, except beside narrow peaks and in dips. Those at the Fermi level are averaged over about 0.1 eV, so beside a steep edge they take in its tail.", "The rest of the states lies in shells that aren't named, such as most elements' outer s, or in no orbital, as between the atoms. Most metals' empty p shells aren't projected on, so their neighbours' counts and shares take in part of that weight."], "values": {"filled_shells": {"Mo 4d": {"electrons_per_atom": 5.1, "centre_eV": -2.84, "lower_mark_eV": -5.3, "upper_mark_eV": -0.7}, "Rh 4d": {"electrons_per_atom": 8.1, "centre_eV": -3.24, "lower_mark_eV": -5.2, "upper_mark_eV": -1.1}}, "states_at_the_fermi_level_per_eV_per_atom": 0.49, "mean_states_per_eV_per_atom_in_ranges_from_the_fermi_level": {"−1.5 to 0 eV": 0.97, "−0.3 to 0 eV": 0.55, "0 to 0.3 eV": 0.48, "0 to 1.5 eV": 0.91}, "shares_at_the_fermi_level_percent": {"Mo 4d": 56, "Rh 4d": 33, "the rest": 11}, "states_at_the_fermi_level_per_eV_per_atom_of_its_element": {"Mo 4d": 0.55, "Rh 4d": 0.33}}, "structure": {"cell": {"a": 2.728, "c": 3.894}, "sites": [["Mo", "1a", 0, 0, 0], ["Rh", "1d", 0.5, 0.5, 0.5]], "relaxed_in": "r²SCAN", "starting_structure": "a calculated one from the Alexandria database"}, "ground_state": {"method": "r²SCAN", "program": "our DFT code", "energy_above_hull_meV_per_atom": 9, "magnetic_order": "none"}, "notes_on_the_results": {"notes": ["Within 1.5 eV of the Fermi level the density of states, per eV and atom and averaged over about 0.1 eV, is highest (1.27) at the lower end of that range. Within 1.5 eV of the Fermi level it is lowest (0.47) at +0.25 eV.", "The remaining notes are on the crystal's structure and ground state.", "Another structure of this formula, one from the Materials Project in space group Pmma, lies 8 meV per atom below the crystal."]}, "run_times": {"this_property": ["Our DFT code, r²SCAN single point with density of states (2 atoms, 1,521 k-points, 9,792-point k-mesh for the density of states): 17 s on 4 vCPUs (Intel Xeon)."]}}